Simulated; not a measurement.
{"formula": "Cu2Cd3P10", "space_group": "R3m", "property": "electric field gradients and quadrupole couplings", "method": {"name": "r²SCAN", "program": "dft", "known_error": "In our tests on 74 crystals, 83 quadrupole couplings of various elements lay typically 10% from the measured ones, and within 25% four times in five, though small ones can be far off."}, "notes": ["The gradients are for atoms at rest. Vzz is the tensor's principal value of largest size. A coupling is the size of eQVzz/h, for the isotope's tabulated quadrupole moment Q (Stone, IAEA, INDC(NDS)-0833, 2021). A site's number counts its element's sites in the structure's order.", "The remaining notes are on the crystal's structure and ground state.", "The gap in r²SCAN is typically 20 to 30% too narrow, by our tests."], "structure": {"cell": {"a": 7.436, "c": 18.166}, "sites": [["Cu", "3a", 0, 0, 0], ["Cu", "3a", 0, 0, 0.3834], ["Cd", "9b", 0.1265, 0.8735, 0.8541], ["P", "3a", 0, 0, 0.5119], ["P", "9b", 0.1663, 0.8337, 0.7111], ["P", "9b", 0.1713, 0.8287, 0.342], ["P", "9b", 0.1744, 0.8256, 0.2215]], "relaxed_in": "r²SCAN", "starting_structure": "a calculated one from the Materials Project"}, "values": {"sites": {"Cu1": {"Vzz_1e21_V_per_m2": 2.98, "asymmetry": 0.0, "Vzz_axis": "along c", "isotope": "63Cu", "quadrupole_coupling_size_MHz": 15.8, "highest_NQR_line_MHz": 7.92}, "Cu2": {"Vzz_1e21_V_per_m2": 0.72, "asymmetry": 0.0, "Vzz_axis": "along c (towards a neighbouring P)", "isotope": "63Cu", "quadrupole_coupling_size_MHz": 3.84, "highest_NQR_line_MHz": 1.92}, "Cd": {"Vzz_1e21_V_per_m2": -5.65, "asymmetry": 0.56}, "P1": {"Vzz_1e21_V_per_m2": -7.09, "asymmetry": 0.0}, "P2": {"Vzz_1e21_V_per_m2": -9.65, "asymmetry": 0.66}, "P3": {"Vzz_1e21_V_per_m2": -7.25, "asymmetry": 0.06}, "P4": {"Vzz_1e21_V_per_m2": -8.3, "asymmetry": 0.75}}}, "ground_state": {"method": "r²SCAN", "program": "dft", "energy_above_hull_meV_per_atom": 1, "magnetic_order": "none"}, "notes_on_the_results": {"notes": ["By Löwdin's projections, Cu1's d orbitals hold 9.77 electrons, and dxy + dx²−y² − (dxz + dyz)/2 − dz² is −0.07, with z along the axis of Vzz; Cu2's d orbitals hold 9.74 electrons, and dxy + dx²−y² − (dxz + dyz)/2 − dz² is 0.00, with z along the axis of Vzz. These counts move charge from anions to cations, so they compare only between sites with like neighbours, and to about 0.03 electron. A positive imbalance makes Vzz more positive, but uneven p orbitals, which aren't counted, often outweigh it."]}, "run_times": {"this_property": ["r²SCAN single point with electric field gradients (15 atoms, 5×5×5 k-mesh): 23 s on 4 vCPUs (Intel Xeon).", "r²SCAN single point (15 atoms, 5×5×5 k-mesh): 29 s on 4 vCPUs (Intel Xeon).", "Together these used 3.5 vCPU-minutes."]}}